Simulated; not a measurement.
{"molecule": "Ru(CO)(PF3)", "what": "The cross section and rate for the ionisation of carbonyl(trifluorophosphine)ruthenium by electrons, with its polarisability, in the gas", "formula": "CF3OPRu", "ligands": {"CO": "carbonyl", "PF3": "trifluorophosphine"}, "about": "Each species is calculated as one molecule in vacuum, in its lowest form found. Molecules are chosen to fill series, and some have never been made.", "series": ["The ions of M(CO)(PF3), in the gas", "The ions of Ru(CO)L (L neutral), in the gas", "The ions of Ru(CO)ₙ(PF3), in the gas", "The ions of Ru(CO)₂₋ₙ(PF3)ₙ, in the gas"], "method": {"structure": "The lowest form found of the neutral, a singlet, from starts that the learned potential OrbMol-v2 proposed. It was relaxed in ωB97X-D3(BJ), in PySCF.", "cross_section": "The binary-encounter-Bethe (BEB) model of Kim and Rudd (Phys. Rev. A 50, 3954), a formula with no fitted constant, on the binding and kinetic energies of Hartree–Fock orbitals from PySCF 2.15.1. Those are in def2-TZVP. The level with the largest share (98%) of the orbital that ωB97X-D3(BJ)'s ion lacks is moved to ωB97M-V's vertical ionisation energy, as is any that lies above that, and the others keep Hartree–Fock's energies, which are often too deep. The rates depend strongly on those levels, so they're rougher than the peak. It's the total over all the ions that a collision gives, but leaves out excitation followed by autoionisation. Orbitals of like energies are listed together. Atoms beyond Ne have that basis uncontracted, and SBKJC core potentials, after Huo and Kim (Chem. Phys. Lett. 319, 576). Ionisation from those cores is left out.", "on_G₀W₀'s_levels": "The same sum, on ωB97X-D3(BJ)'s orbitals in that basis, with their binding energies from PySCF's G₀W₀ (density-fitted, by analytic continuation), and with no level moved. Each estimates a band of the photoelectron spectrum, without spin–orbit coupling, though beyond about 20 eV a real band often breaks up into satellites. Levels that DFT puts deeper than 40 eV only keep DFT's energies, and are marked so. A level's make-up is Löwdin's, in the free atoms' orbitals.", "dipole_and_polarisability": "ωB97M-V without its VV10 term, in PySCF, with all electrons in x2c-TZVPPall and diffuse functions. The polarisability is the electronic part alone, from the dipole in small static fields."}, "checks_against_measurements": ["On 1 measured peak cross section of a transition metal's compound, BEB on Hartree–Fock's levels is off by 0.30 Å² (2.0%), but that is too few to judge. BEB on G₀W₀'s levels is off by 9.7%.", "The rates, and the cross sections away from the peak, aren't checked.", "On 23 measured first photoelectron bands of transition metals' compounds (mostly closed shells), G₀W₀ is off by a mean of 0.25 eV (2.6%) and at most 0.7 eV, which passes the limit of 5% that was set beforehand. Their deeper levels aren't checked.", "On 16 measured polarisabilities (of hydrides, halides, three metallocenes and OsO4), ωB97M-V is off by a mean of 0.31 Å³ (3.6%), which passes the limit of 6% that was set beforehand, as do its trends. It had no case like this one, so this counts as unchecked."], "doubts": ["Some of these results are doubtful; see the notes after them."], "vertical_ionisation_energy_eV": {"ωB97M-V": 7.52, "PBE0-D3(BJ)": 7.57, "r²SCAN-D4": 7.58, "B2GP-PLYP-D3(BJ)": 7.9, "CCSD(T)": 7.81}, "Hartree–Fock_orbitals_[binding_eV,kinetic_eV,electrons]": [[8.5, 57.1, 2, "moved to the ionisation energy"], [9.8, 59.5, 4], [11.1, 60.0, 2], [14.3, 52.3, 2], [16.9, 52.4, 4], [17.3, 56.7, 2], [18.0, 89.6, 4], [18.3, 86.2, 2], [19.4, 81.5, 4], [20.7, 69.1, 2], [21.3, 71.9, 6], [24.8, 62.9, 2], [40.1, 76.8, 2], [44.2, 104.7, 4], [45.7, 92.7, 2], [59.1, 59.1, 6], [86.3, 36.8, 2], [309.1, 436.1, 2], [561.1, 794.4, 2], [716.4, 1013.4, 6]], "BEB_cross_section_Å²": {"8 eV": 0.0809, "10 eV": 0.472, "12 eV": 1.24, "15 eV": 2.4, "20 eV": 4.39, "30 eV": 8.31, "50 eV": 12.1, "70 eV": 13.4, "100 eV": 13.7, "200 eV": 11.9, "500 eV": 7.53, "1000 eV": 4.71}, "its_peak": {"eV": 94, "Å²": 13.8}, "BEB_rate_coefficient_for_Maxwellian_electrons_m³_per_s": {"kT = 2 eV": {"value": 6.4e-16, "with_the_methods'_highest_and_lowest_ionisation_energies": [5.4e-16, 6.4e-16]}, "kT = 3 eV": {"value": 3.7e-15, "with_the_methods'_highest_and_lowest_ionisation_energies": [3.3e-15, 3.7e-15]}, "kT = 5 eV": {"value": 1.9e-14, "with_the_methods'_highest_and_lowest_ionisation_energies": [1.8e-14, 1.9e-14]}, "kT = 10 eV": {"value": 8.9e-14, "with_the_methods'_highest_and_lowest_ionisation_energies": [8.6e-14, 8.9e-14]}}, "on_G₀W₀'s_levels": {"G₀W₀_levels_[binding_eV,kinetic_eV,electrons,make-up]": [[7.3, 56.8, 2, "80% Ru 4d"], [8.7, 60.5, 4, "83% Ru 4d"], [10.0, 61.4, 2, "75% Ru 4d"], [13.1, 59.9, 2, "35% F 2p, 26% Ru 4d"], [15.3, 59.9, 4, "40% O 2p, 23% C 2p"], [15.4, 77.6, 4, "63% F 2p, 21% O 2p"], [15.4, 92.8, 2, "100% F 2p"], [15.8, 67.5, 2, "44% F 2p, 27% O 2p"], [17.0, 81.5, 4, "98% F 2p"], [18.1, 64.2, 2, "66% F 2p"], [18.8, 71.7, 6, "57% F 2p"], [22.1, 62.8, 2, "57% F 2p, 24% P 3s"], [33.9, 77.9, 2, "57% O 2s"], [37.8, 105.4, 4, "88% F 2s"], [39.3, 90.3, 2, "75% F 2s"], [51.4, 60.1, 2, "100% Ru 4p", "DFT's"], [52.8, 59.4, 4, "98% Ru 4p", "DFT's"], [75.7, 37.2, 2, "95% Ru 4s", "DFT's"], [282.5, 435.4, 2, "99% C 1s", "DFT's"], [524.4, 793.7, 2, "100% O 1s", "DFT's"], [674.6, 1012.8, 6, "100% F 1s", "DFT's"]], "BEB_cross_section_Å²": {"8 eV": 0.121, "10 eV": 0.807, "12 eV": 1.8, "15 eV": 3.17, "20 eV": 5.96, "30 eV": 10.5, "50 eV": 14.6, "70 eV": 16.0, "100 eV": 16.2, "200 eV": 13.8, "500 eV": 8.65, "1000 eV": 5.39}, "its_peak": {"eV": 89, "Å²": 16.3}, "BEB_rate_coefficient_for_Maxwellian_electrons_m³_per_s": {"kT = 2 eV": 9.4e-16, "kT = 3 eV": 5.2e-15, "kT = 5 eV": 2.6e-14, "kT = 10 eV": 1.1e-13}, "agreement": "Its first level, at 7.33 eV, is 3% below ωB97M-V's vertical ionisation energy without its spin–orbit shift. Its peak is 18% above that on Hartree–Fock's levels, and its rate at kT = 3 eV is 40% above theirs."}, "in_ωB97M-V": {"dipole_moment_D": 4.48, "mean_polarisability_Å³": 11.4}, "atoms_in_ωB97X-D3(BJ)_Å": "Ru 0.000 0.000 0.000; C 0.379 -1.709 -0.357; O 0.613 -2.807 -0.618; F 0.384 0.703 3.010; P 0.516 -0.458 1.957; F 1.961 -0.932 2.337; F -0.235 -1.574 2.760", "notes_on_the_results": {"doubts": ["The triplet of Ru(CO)(PF3) lies too close to its singlet to be sure of its spin."]}, "run_times": ["ωB97X-D3(BJ) relaxations of a neutral species, with its vibrations, and its single points in four functionals and with spin–orbit coupling, and its ions at that structure, its Hartree–Fock orbitals and its dipole in small fields, in PySCF (7 atoms): 1,548 s on 8 vCPUs (Intel Xeon).", "a repeat of a neutral's Hartree–Fock orbitals, in PySCF (7 atoms): 18 s on 16 vCPUs (Intel Xeon).", "ωB97X-D3(BJ) single points of a neutral and its cation, with the neutral's Hartree–Fock orbitals and G0W0 levels, in PySCF (7 atoms): 147 s on 4 vCPUs (Intel Xeon)."]}